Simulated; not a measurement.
{"formula": "Ti8CN7", "space_group": "Fm-3m", "property": "dilute substitutional solute", "of": {"solute": "Al"}, "method": {"name": "r²SCAN supercell, relaxed in a fixed cell and corrected for its strain", "program": "dft", "known_error": "In pure non-magnetic metals, plain r²SCAN missed 22 measured heats of solution by 0.13 eV on average and up to 0.5, 32 changes of volume by 0.6 Å³ and up to 3.8, with transition metals' the worst, and 18 bindings with a vacancy by 0.07 eV and up to 0.2, and all three heats at saturation were 0.3 to 0.7 eV too high; no compound was checked."}, "notes": ["One atom of Al took the place of one of Ti or N or C in a supercell of 96 atoms that repeats every 10.4 Å, and the atoms were relaxed in the fixed cell. Each of five unlike sites was calculated.", "No site between the atoms was calculated. Each relaxation kept its starting symmetry, so a lower form with less would have been missed. Zero-point motion and the entropy of vibrations are left out.", "An element's sites are numbered in the order in which the structure lists them."], "structure": {"cell": {"a": 8.488}, "sites": [["Ti", "8c", 0.25, 0.25, 0.25], ["Ti", "24e", 0.2475, 0, 0], ["C", "4a", 0, 0, 0], ["N", "4b", 0.5, 0.5, 0.5], ["N", "24d", 0, 0.25, 0.25]], "relaxed_in": "r²SCAN", "starting_structure": "an ordered model of a disordered alloy, made by putting other elements into a structure from the Materials Project or the Crystallography Open Database and relaxing it with the learned potential PET-OMat"}, "values": {"replaces": "Ti", "site": ["Ti", "8c", 0.25, 0.25, 0.25], "heat_of_solution_from_its_element_eV": -0.61, "chemical_potential_of_the_replaced_atom_for_that_heat_from_its_element_eV": -2.24, "heat_of_solution_at_saturation_eV": 1.01, "change_of_volume_Å3_per_solute_atom": -1.9}, "ground_state": {"method": "r²SCAN", "program": "dft", "energy_above_hull_meV_per_atom": 1, "magnetic_order": "none"}, "notes_on_the_results": {"notes": ["Its heat of solution on Ti1 is −0.61 eV, counted from fcc Al (space group Fm-3m), so dissolving it gives off heat. That is for the growth of the host that favours the solute most, with a chemical potential, counted from the element at 0 K, of −2.24 eV for Ti, in equilibrium with elemental C and solid TiN from the Materials Project. It would be −0.44 eV on Ti2, 5.89 eV on N1, 6.07 eV on N2 and 6.19 eV on C, in the growth that favours each. So those differences aren't site preferences. In a growth in which the host is poorest in Ti, the Al prefers the site of Ti1 to that of N1 by 7.77 eV. In a growth in which the host is poorest in N, the Al prefers the site of Ti1 to that of N1 by 5.23 eV. In a growth in which the host is poorest in C, the Al prefers the site of Ti1 to that of N1 by 5.23 eV. At saturation the heat on Ti1 is 1.01 eV, with chemical potentials, counted from the elements at 0 K, of −0.42 eV for Al and −1.04 eV for Ti, in equilibrium with solid Ti₆CN₅ from Alexandria and solid AlN from the Materials Project. That heat depends on how stable solid Ti₆CN₅ really is, for which only a predicted structure was used. The higher that is, the less dissolves.", "Relaxing moves the nearest atoms: 6 N by 0.07 Å inwards on average. By the cell's stress and the host's bulk modulus, each atom of Al would shrink the crystal by 1.9 Å³, or 20% of a mean atom's volume. No moment was put on the solute."]}, "run_times": {"this_property": ["Choice of a supercell: 4 s on 16 vCPUs (Intel Xeon).", "r²SCAN single point, 3 runs (16 atoms, 1,080 k-points): 45 to 64 s each on 4 vCPUs (AMD EPYC), summing to 2.8 min.", "r²SCAN single point, 10 runs (96 atoms): from 75 s (3×3×3 k-mesh, spin-polarised) to 5.7 min (180 k-points) on 16 vCPUs (AMD EPYC), summing to 30 min.", "r²SCAN relaxation in a fixed cell, 10 runs (96 atoms, 3×3×3 k-mesh): from 51 s (4 steps) to 2.8 min (7 steps) on 16 vCPUs (AMD EPYC), summing to 15 min.", "Together these used 12 vCPU-hours.", "Its runs, timed or not, include those on the perfect crystal, but not any shared ones behind its elements' energies and its competing phases."]}}